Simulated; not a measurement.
{"formula": "MgCoP2O7", "space_group": "P-1", "property": "Bader charges", "method": {"name": "r²SCAN+U (U = 2.3 eV on Co), with Bader's analysis of the density", "program": "our DFT code", "known_error": "In our tests on over 100 crystals, our DFT code's and VASP's mean charges of an element differed by 0.01 e in the median, and by about 0.3 e at most, in perchlorates, where our DFT code's match a calculation with all the electrons."}, "notes": ["Sites are numbered by element in the order of the structure's list, and are given only where an element's atoms differ by 0.05 e or more.", "A Bader charge is not an oxidation state: in a salt it's usually smaller, and in an alloy it also counts how the atoms share the space.", "Our own script averages the atoms' charges, and gives any maximum of the density on a bond between two like atoms of a non-metal or metalloid to those atoms.", "The remaining notes are on the crystal's structure and ground state.", "In our tests on oxides, the gap in r²SCAN with a U missed measured ones by 0.5 eV on average, and was about as often too wide as too narrow.", "r²SCAN+U can choose the wrong magnetic order, or give one to a crystal that really has none."], "values": {"mean_charges_e": {"Mg": 1.79, "Co": 1.48, "P": 3.9, "O": -1.58}, "charges_of_unlike_sites_e": {"O1": -1.58, "O2": -1.62, "O3": -1.57, "O4": -1.54, "O5": -1.56, "O6": -1.63, "O7": -1.58}, "mean_basin_volumes_Å3": {"Mg": 4.8, "Co": 10.5, "P": 2.7, "O": 14.1}}, "structure": {"cell": {"a": 5.444, "b": 6.373, "c": 7.322, "alpha": 82.21, "beta": 86.87, "gamma": 71.97}, "sites": [["Mg", "2i", 0.1681, 0.3426, 0.3503], ["Co", "2i", 0.2476, 0.8365, 0.8041], ["P", "2i", 0.2696, 0.8043, 0.3856], ["P", "2i", 0.3064, 0.3139, 0.9077], ["O", "2i", 0.1107, 0.0448, 0.3291], ["O", "2i", 0.107, 0.6483, 0.4292], ["O", "2i", 0.1421, 0.5463, 0.8286], ["O", "2i", 0.1895, 0.1334, 0.889], ["O", "2i", 0.391, 0.3114, 0.1043], ["O", "2i", 0.4267, 0.727, 0.2051], ["O", "2i", 0.4526, 0.7835, 0.5427]], "relaxed_in": "r²SCAN+U (U = 2.3 eV on Co)", "starting_structure": "a calculated one from the Alexandria database"}, "ground_state": {"method": "r²SCAN+U", "program": "our DFT code", "energy_above_hull_meV_per_atom": 1, "magnetic_order": "antiferromagnetic"}, "run_times": {"this_property": ["Our DFT code, r²SCAN+U single point with Bader charges (44 atoms, 90 k-points, spin-polarised): 90 s on 16 vCPUs (AMD EPYC)."]}}